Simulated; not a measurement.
{"material": "LaRhSn", "space_group": "P-62m (189)", "method": "Plane-wave PAW DFT in our DFT code, on a perfect, fully ordered crystal, which may really be disordered, or stable only at another pressure or temperature. The main method, r²SCAN, relaxed it at 0 K within its space group, and searched its primitive cell for a lower electronic or magnetic state. Its Fermi surface is in r²SCAN, PBEsol, LAK (the meta-GGA of Lebeda, Aschebrock and Kümmel), HSE06 and r²SCAN with spin–orbit coupling, all from that structure and any moments, with no further search. Spin–orbit coupling is left out unless it's named. The interpolated bands were cut into sheets at a row of energies, for a thermal mean at 295 K, and Chambers's formula was summed over the electrons' semiclassical orbits on them, without magnetic breakdown. Except in any section on phonons, the scattering isn't calculated. Every state is assumed to have either the same mean free path λ or the same relaxation time, whose size then cancels from the weak-field Hall coefficient. In r²SCAN with spin–orbit coupling the sheets are the program's coarser ones, since the run with the usual ones failed. The Hall tensors for assumed scattering in r²SCAN with spin–orbit coupling, at 295 K, and any bands' parts of them, come instead from further runs, in which our own code summed the weak-field limit of Chambers's formula over the sheets' triangles, with no orbits. Those sheets were cut at the usual accuracy.", "definitions": "The Hall tensor R is that of E = (R B) × J, and is negative for electrons. Its mean is a third of its trace. The Hall density is 1/|eR|, from that mean, and counts the carriers only for a single round pocket. ρλ is the resistivity times an equal path, and its mean is that of the mean conductivity. The Hall mobility is the size of the mean R over the mean resistivity, so in an anisotropic metal it mixes directions. It's left out where the anisotropy is extreme, or puts it above the mobility for every choice of axes. The ballistic conductance is per area of the named plane. x lies along a, y in the plane of a and b, and z at right angles to both.", "tests": "Our tests, as shares of a Hall tensor's largest component (or of 0.5e-10 m³/C, if that is more), for assumed scattering: in the main method, finer meshes and sheets moved about 4,000 metals' tensors at 0 K by a median 0.3%, about one in 100 by over 10%, and the worst by 56%. Our own sum over the triangles stands in for the orbits where the usual sheets failed, where ρλ differs over tenfold between directions, or where the tensors at 0 and 295 K lie very far apart. In PBEsol, VASP with BoltzTraP2 repeated 131 cells of up to 8 atoms within a median 2.5% for equal paths and 5% for equal times, though a tenth were over about 20% off, and the worst 73%. The finer settings moved the mean transverse magnetoresistance at 100 T nm by a median 0.3% of itself and up to 20%, where it's over 0.001%. HSE06's k-mesh is twice as coarse as the others', and neither it nor the phonons' meshes were tested.", "lab_check": "Our Hall coefficients missed their lab check, which was fixed beforehand for equal paths. In 15 nonmagnetic compounds at room temperature, two of them silicides and none an aluminide, the main method's differed from the measured ones by a median 59%, with one sign wrong, and 5 of 14 elements' signs were wrong too. For equal times the compounds' differed by 57%, with no sign wrong. With the phonons' own scattering they differed by 39%, with no sign wrong, in the 14 that gave a value. Most of the measurements are of films or were read off figures, and three doubtful ones were left out. Other studies of three of our worst misses, which we looked for only afterwards, differ from those used by up to tenfold and lie nearer to ours, so these figures may overstate our errors up to twofold.", "series": ["Crystals in P-62m with 1+2 Rh, 3 Sn and 3 X in the primitive cell: Hall coefficients", "Crystals in P-62m with 3 La, 3 Sn and 1+2 X in the primitive cell: Hall coefficients"], "doubts": ["Some of these results are doubtful; see the notes after them."], "with_the_phonons'_scattering": "Its phonons weren't calculated, so its stability is unchecked too.", "Hall_coefficient_at_295_K_for_assumed_scattering_1e-10_m3_C": {"r²SCAN": {"equal_mean_free_paths": {"field along a": 0.007, "field along c": 5.13, "mean": 1.72}, "equal_relaxation_times": {"field along a": -0.8, "field along c": 6.86, "mean": 1.75}}, "PBEsol": {"equal_mean_free_paths": {"field along a": -0.365, "field along c": 5.52, "mean": 1.6}, "equal_relaxation_times": {"field along a": -0.909, "field along c": 7.9, "mean": 2.03}}, "LAK": {"equal_mean_free_paths": {"field along a": -0.331, "field along c": 6.08, "mean": 1.81}, "equal_relaxation_times": {"field along a": -1.27, "field along c": 7.59, "mean": 1.69}}, "HSE06": {"equal_mean_free_paths": {"field along a": -0.232, "field along c": 6.6, "mean": 2.05}, "equal_relaxation_times": {"field along a": -2.23, "field along c": 7.66, "mean": 1.07}}, "r²SCAN with spin–orbit coupling": {"equal_mean_free_paths": {"field along a": -0.177, "field along c": 5.39, "mean": 1.68}, "equal_relaxation_times": {"field along a": -0.274, "field along c": 7.74, "mean": 2.4}}}, "its_mean_for_equal_paths": {"sign": "All 5 methods with a value have it positive, though they share that assumption.", "range_across_methods_1e-10_m3_C": 0.45, "as_percent_of_their_mean_size": 25.0}, "from_that_mean": {"r²SCAN": {"sign": "as of holes", "Hall_density_1e22_per_cm3": 3.64, "Hall_density_per_atom": 0.839, "Hall_mobility_for_each_nm_of_path_cm2_V_s": 0.841}, "PBEsol": {"sign": "as of holes", "Hall_density_1e22_per_cm3": 3.91, "Hall_density_per_atom": 0.901, "Hall_mobility_for_each_nm_of_path_cm2_V_s": 0.77}, "LAK": {"sign": "as of holes", "Hall_density_1e22_per_cm3": 3.45, "Hall_density_per_atom": 0.796, "Hall_mobility_for_each_nm_of_path_cm2_V_s": 0.882}, "HSE06": {"sign": "as of holes", "Hall_density_1e22_per_cm3": 3.05, "Hall_density_per_atom": 0.703, "Hall_mobility_for_each_nm_of_path_cm2_V_s": 1.02}, "r²SCAN with spin–orbit coupling": {"sign": "as of holes", "Hall_density_1e22_per_cm3": 3.72, "Hall_density_per_atom": 0.857, "Hall_mobility_for_each_nm_of_path_cm2_V_s": 0.794}}, "by_band_in_r²SCAN_for_equal_paths": {"about": "The bands near the Fermi level, upwards in energy, but for those with next to no part. Two that a screw axis sticks together on a face of the zone count as one.", "bands": [{"percent_of_the_conductivity": 8.3, "part_of_the_mean_Hall_coefficient_1e-10_m3_C": 2.7}, {"percent_of_the_conductivity": 38.1, "part_of_the_mean_Hall_coefficient_1e-10_m3_C": -0.372}, {"percent_of_the_conductivity": 41.0, "part_of_the_mean_Hall_coefficient_1e-10_m3_C": 0.589}, {"percent_of_the_conductivity": 12.6, "part_of_the_mean_Hall_coefficient_1e-10_m3_C": -1.2}]}, "magnetoresistance": {"about": "The rise of the resistivity in a field, in % and to no finer than 0.001, for equal paths. It depends only on the field times the path. A mean is over fields and currents along x, y and z. These values have no lab check.", "transverse_mean": {"r²SCAN": {"100 T nm": 2.8, "1000 T nm": 62.0}, "PBEsol": {"100 T nm": 2.7, "1000 T nm": 62.0}, "LAK": {"100 T nm": 2.8, "1000 T nm": 59.0}, "HSE06": {"100 T nm": 2.6, "1000 T nm": 58.0}, "r²SCAN with spin–orbit coupling": {"100 T nm": 2.6, "1000 T nm": 61.0}}, "longitudinal_mean": {"r²SCAN": {"100 T nm": 1.5, "1000 T nm": 30.0}, "PBEsol": {"100 T nm": 1.5, "1000 T nm": 30.0}, "LAK": {"100 T nm": 1.4, "1000 T nm": 28.0}, "HSE06": {"100 T nm": 1.4, "1000 T nm": 27.0}, "r²SCAN with spin–orbit coupling": {"100 T nm": 1.4, "1000 T nm": 29.0}}, "in_r²SCAN_at_100_T_nm": {"field along x": {"current along x": 1.9, "current along y": 4.3, "current along z": 1.3}, "field along y": {"current along x": 4.3, "current along y": 2.0, "current along z": 1.3}, "field along z": {"current along x": 2.8, "current along y": 2.8, "current along z": 0.56}}}, "Fermi_surface": {"r²SCAN": {"rho_lambda_1e-16_ohm_m2": {"along a": 22.2, "along c": 17.6, "mean": 20.4}, "mean_speed_1e5_m_s": 3.16, "ballistic_conductance_1e15_S_m2": {"(0001)": 0.414, "(10-10)": 0.347, "(11-20)": 0.35, "(10-11)": 0.385}}, "PBEsol": {"rho_lambda_1e-16_ohm_m2": {"along a": 22.2, "along c": 18.3, "mean": 20.7}, "mean_speed_1e5_m_s": 3.03, "ballistic_conductance_1e15_S_m2": {"(0001)": 0.4, "(10-10)": 0.344, "(11-20)": 0.347, "(10-11)": 0.375}}, "LAK": {"rho_lambda_1e-16_ohm_m2": {"along a": 22.1, "along c": 17.8, "mean": 20.5}, "mean_speed_1e5_m_s": 3.17, "ballistic_conductance_1e15_S_m2": {"(0001)": 0.409, "(10-10)": 0.348, "(11-20)": 0.35, "(10-11)": 0.382}}, "HSE06": {"rho_lambda_1e-16_ohm_m2": {"along a": 21.6, "along c": 17.7, "mean": 20.1}, "mean_speed_1e5_m_s": 3.76, "ballistic_conductance_1e15_S_m2": {"(0001)": 0.411, "(10-10)": 0.356, "(11-20)": 0.358, "(10-11)": 0.388}}, "r²SCAN with spin–orbit coupling": {"rho_lambda_1e-16_ohm_m2": {"along a": 23.7, "along c": 17.4, "mean": 21.1}, "mean_speed_1e5_m_s": 3.06, "ballistic_conductance_1e15_S_m2": {"(0001)": 0.411, "(10-10)": 0.328, "(11-20)": 0.33, "(10-11)": 0.378}}}, "at_0_K": {"Hall_coefficient_1e-10_m3_C": {"r²SCAN": {"equal_mean_free_paths": {"field along a": -0.194, "field along c": 6.47, "mean": 2.03}, "equal_relaxation_times": {"field along a": -1.38, "field along c": 7.89, "mean": 1.71}}}, "largest_change_of_a_component_with_finer_meshes_and_sheets_in_r²SCAN": {"equal_mean_free_paths": {"1e-10_m3_C": 0.013, "percent_of_the_largest_component": 0.2}, "equal_relaxation_times": {"1e-10_m3_C": 0.022, "percent_of_the_largest_component": 0.3}}}, "copper_calculated_likewise": {"Hall_coefficient_at_295_K_1e-10_m3_C": {"with_the_phonons'_scattering": {"r²SCAN": -0.399, "PBEsol": -0.389, "RPBE": -0.477}, "equal_mean_free_paths": {"r²SCAN": -0.357, "PBEsol": -0.358, "LAK": -0.35, "HSE06": -0.375}, "equal_relaxation_times": {"r²SCAN": -0.452, "PBEsol": -0.453, "LAK": -0.444, "HSE06": -0.472}}, "transverse_magnetoresistance_at_100_T_nm_percent": {"r²SCAN": 0.027, "PBEsol": 0.027, "LAK": 0.027, "HSE06": 0.028}}, "structure_in_r²SCAN": {"conventional_cell": {"lengths_A": [7.5153, 7.5153, 4.2401], "angles_deg": [90.0, 90.0, 120.0]}, "primitive_vectors_A": [[7.5153, 0.0, 0.0], [-3.7576, 6.5084, 0.0], [0.0, 0.0, 4.2401]], "fractional_sites": [["La", 0.4168, 0.0, 0.0], ["La", 0.0, 0.4168, 0.0], ["La", 0.5832, 0.5832, 0.0], ["Rh", 0.0, 0.0, 0.0], ["Rh", 0.3333, 0.6667, 0.5], ["Rh", 0.6667, 0.3333, 0.5], ["Sn", 0.7557, 0.0, 0.5], ["Sn", 0.0, 0.7557, 0.5], ["Sn", 0.2443, 0.2443, 0.5]]}, "notes_on_the_results": {"doubts": ["In HSE06 the program warned of a possible lower state, with a gap or unpaired spins, though true metals can get that warning too. None was searched for."]}, "run_times": ["r²SCAN relaxation of the crystal, with a search for lower electronic states, in our DFT code (9 atoms): 157 s on 32 vCPUs (Intel Xeon).", "r²SCAN Fermi sheets at 295 K, with their orbits in a magnetic field, in our DFT code (9 atoms): 282 s on 16 vCPUs (AMD EPYC).", "r²SCAN Fermi sheets at 0 K, with their orbits in a magnetic field, in our DFT code, 2 runs (9 atoms): 38 to 133 s each on 16 vCPUs (AMD EPYC, Intel Xeon).", "PBEsol Fermi sheets at 295 K, with their orbits in a magnetic field, in our DFT code (9 atoms): 531 s on 16 vCPUs (Intel Xeon).", "LAK Fermi sheets at 295 K, with their orbits in a magnetic field, in our DFT code (9 atoms): 293 s on 16 vCPUs (Intel Xeon).", "HSE06 Fermi sheets at 295 K, with their orbits in a magnetic field, in our DFT code (9 atoms): 264 s on 16 vCPUs (AMD EPYC).", "r²SCAN with spin–orbit coupling Fermi sheets at 295 K, with their orbits in a magnetic field, in our DFT code, in which at least one calculation stopped for want of memory: 270 s on 16 vCPUs (Intel Xeon).", "r²SCAN with spin–orbit coupling Fermi sheets at 295 K, with their orbits in a magnetic field, in our DFT code (9 atoms): 217 s on 16 vCPUs (Intel Xeon).", "r²SCAN with spin–orbit coupling Fermi sheets at 295 K, for the sum over their triangles, in our DFT code, 2 runs (9 atoms): 189 to 1,227 s each on 16 vCPUs (Intel Xeon)."]}